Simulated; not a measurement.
{"formula": "Dy2CuB8O16", "space_group": "P2_1/c", "property": "relaxed structure and formation energy", "method": {"name": "r²SCAN", "program": "our DFT code", "known_error": "On compounds of trivalent lanthanides with 4f in the core in our tests, it missed measured volumes by 1.5% and five formation enthalpies by 0.1 eV per atom on average. Its competing phases and elements may have used any of our builds. Put on one zero, their energies agreed within 0.13 meV per atom in nine of ten, but about one magnetic run in fifty ended in another state."}, "notes": ["The hull is built from a list of measured and predicted phases of these elements, in the same method. Most of those were relaxed by a learned potential and then loosely by DFT, which in a few left the potential's cell as it was.", "A label such as B1 counts that element's sites, in the structure's order.", "Our list of phases has no other structure of this formula, so none was compared.", "Dy is calculated as trivalent, with its 4f electrons held in the core, so their moment and levels are left out. Its PAW file is pslibrary's, regenerated with an added f projector that was set by agreement with VASP.", "Holding 4f in the core leaves false steps in formation energy from one lanthanide to the next. In our tests against measurement, and relative to La₂O₃, the sesquioxides in plain r²SCAN are bound too weakly by 0.4 eV for each Pr, 0.25 for Nd and 0.1 for Sm, and too strongly by up to 0.1 for Tb to Er and 0.2 for Tm. Gd's and Lu's, with 4f in the valence, are 0.15 and 0.2 too weak on that scale. The steps are smaller in alloys. The energy above the hull mostly cancels these steps. A frozen 4f shell overstates the lanthanides' contraction. In our r²SCAN tests against measured cells, insulators' volumes were typically 2% too large with Pr or Nd and 1 to 2% too small with Dy to Tm, against 0.5% too large with Y, La or Lu.", "r²SCAN can choose the wrong magnetic order, or give one to a crystal that really has none."], "caution": "Some of these results are doubtful; see the notes after them.", "values": {"formation_energy_eV_per_atom": -2.746, "energy_above_hull_meV_per_atom": 23, "band_gap_eV": 1.82, "gap_is_direct": false, "least_direct_gap_eV": 1.84, "density_g_per_cm3": 4.59, "volume_Å3_per_atom": 9.79, "magnetic_order_without_4f_moments": "ferromagnetic", "kind_of_order_is_decided_in_this_method": false, "net_moment_without_4f_moments_μB_per_formula_unit": 1.0, "dimensions_of_bonding": 3, "is_polar": false, "nearest_neighbours_Å": {"B–O": 1.34, "Cu–O": 1.95, "Dy–O": 2.28}, "neighbours": {"Dy": "8 O at 2.28 to 2.45 Å", "Cu": "6 O (2 at 1.95, 2 at 1.98 and 2 at 2.40 Å) [CuO₆ octahedron, uneven bonds, angles 83 to 97°]", "B1, B2 and B4": "3 O at 1.34 to 1.40 Å", "B3": "4 O (2 at 1.46, 1 at 1.47 and 1 at 1.48 Å)", "O1": "2 B at 1.38 and 1.39 Å (129° apart) and 1 Cu at 2.40 Å", "O2 and O3": "1 B at 1.34 Å, 1 Cu at 1.95 to 1.98 Å (B–O–Cu 126 to 127°) and 1 Dy at 2.28 Å", "O4, O5, O6 and O7": "2 B at 1.39 to 1.48 Å (127 to 134° apart) and 1 Dy at 2.42 to 2.45 Å", "O8": "1 B at 1.34 Å and 2 Dy at 2.33 and 2.36 Å"}, "shortest_distances_of_other_pairs_Å": {"Dy–Cu": 3.24, "Dy–Dy": 3.72}, "lowest_mixture_of_other_formulas": [{"formula": "DyB3O6", "space_group": "Pnma", "share_of_atoms": 0.741, "formation_energy_eV_per_atom": -3.007, "structure_is_from": "the Materials Project"}, {"formula": "CuB2O4", "space_group": "I-42d", "share_of_atoms": 0.259, "formation_energy_eV_per_atom": -2.092, "structure_is_from": "the Materials Project"}], "energy_above_that_mixture_meV_per_atom": 23}, "measured": ["Measured at an unlisted temperature: a = 10.255 Å, b = 8.370 Å, c = 6.212 Å and β = 90.47° (Zeitschrift für Naturforschung B 53, 1, 1998; COD 7209495). The relaxed volume is 0.9% smaller. In the measured cell, the relaxed fractional coordinates put every atom within 0.04 Å of its measured place.", "Measured: volume 9.87 Å³/atom (diffraction)."], "structure": {"cell": {"a": 10.203, "b": 8.424, "c": 6.149, "beta": 90.28}, "sites": [["Dy", "4e", 0.3179, 0.0057, 0.0042], ["Cu", "2a", 0, 0, 0], ["B", "4e", 0.1187, 0.1915, 0.3835], ["B", "4e", 0.126, 0.6938, 0.1208], ["B", "4e", 0.3061, 0.0031, 0.505], ["B", "4e", 0.5, 0.6825, 0.8855], ["O", "4e", 0.0039, 0.6252, 0.1494], ["O", "4e", 0.1366, 0.156, 0.9383], ["O", "4e", 0.1416, 0.6537, 0.5652], ["O", "4e", 0.2254, 0.0922, 0.3508], ["O", "4e", 0.2339, 0.5962, 0.157], ["O", "4e", 0.3794, 0.1098, 0.6526], ["O", "4e", 0.3894, 0.5887, 0.8563], ["O", "4e", 0.4938, 0.6628, 0.4365]], "relaxed_in": "r²SCAN", "before_relaxation": {"source": "a measured one from the Crystallography Open Database", "space_group": "P2_1/c", "cell": {"a": 10.255, "b": 8.37, "c": 6.212, "beta": 90.47}, "sites": [["Dy", "4e", 0.3179, 0.0079, 0.0038], ["Cu", "2a", 0, 0, 0], ["B", "4e", 0.1171, 0.1885, 0.3875], ["B", "4e", 0.1228, 0.6922, 0.1224], ["B", "4e", 0.3067, 0.006, 0.5047], ["B", "4e", 0.4995, 0.6817, 0.8881], ["O", "4e", 0.006, 0.6254, 0.154], ["O", "4e", 0.1359, 0.1583, 0.9384], ["O", "4e", 0.1416, 0.6563, 0.5615], ["O", "4e", 0.2271, 0.0898, 0.3532], ["O", "4e", 0.235, 0.5953, 0.1571], ["O", "4e", 0.3783, 0.1123, 0.652], ["O", "4e", 0.3919, 0.5889, 0.859], ["O", "4e", 0.4929, 0.6643, 0.441]]}}, "notes_on_the_results": {"notes": ["DFT reaches this structure both by itself and after a learned potential has taken the relaxation's first steps. No distortion of lower symmetry was looked for, except any that an order of spins or orbitals brings, so the crystal may be unstable against one.", "Through its 8 O, Dy shares edges with 1 Dy, 1 Cu and 2 B, and corners with 8 B. Through its 6 O, Cu shares edges with 2 Dy, and corners with 8 B. Through their 3 O, B1 and B2 each share corners with 2 Dy, 2 Cu and 2 B (B–O–B 129 to 131°). Through its 4 O, B3 shares edges with 2 Dy, and corners with 4 B (B–O–B 127 to 134°). Through its 3 O, B4 shares corners with 4 Dy and 2 B (B–O–B 127 to 134°).", "The formation energy is relative to hcp Dy (taken without spin, though weak 5d moments would lower that metal by about 20 meV per atom in r²SCAN with 4f frozen), fcc Cu, α-rhombohedral B and O₂ molecules.", "The relaxed crystal is itself among the listed phases, one from the Materials Project, and the Materials Project or the COD lists a sample in its space group.", "The magnetic order is undecided, since the lowest states are too close to rank with confidence.", "The gap depends on the order: in r²SCAN and on the same k-points, another state, with opposed spins and no net moment, has a gap that is 0.08 eV wider.", "The band gap is indirect, from the zone-boundary point k = (0.5, 0, 0) to the zone-boundary point k = (0.5, 0.5, 0). Both edges of the gap belong to the minority spin. The least direct gap within one spin lies at the zone-boundary point k = (0.5, 0, 0). Here k is in the reciprocal axes of the conventional cell.", "Without a U, the gap in r²SCAN of a compound with moments on an open d shell can be several times too narrow."]}, "run_times": {"relaxation_and_ground_state": ["The learned potential PET-OMat, first guess at the structure, which DFT may not use (54 atoms): 17 s on 4 vCPUs (AMD EPYC).", "Our DFT code, r²SCAN single point, 13 runs (spin-polarised): from 10 s (54 atoms, 12 k-points, light settings) to 35 s (108 atoms, 9 k-points, light settings) on 16 vCPUs, summing to 4.2 min.", "Our DFT code, r²SCAN single point (54 atoms, 12 k-points, light settings): 16 s on 4 vCPUs (AMD EPYC).", "Our DFT code, r²SCAN relaxation, 4 runs (54 atoms, spin-polarised): from 21 s (12 k-points, 6 steps) to 64 s (72 k-points, 2 steps) on 16 vCPUs, summing to 3.0 min.", "Our DFT code, r²SCAN single point with band energies, 2 runs (54 atoms, 72 k-points, spin-polarised): 53 s (bands at 26 k-points) and 84 s (bands at 55 k-points) on 16 vCPUs (AMD EPYC).", "Together these used 2.6 vCPU-hours."]}}